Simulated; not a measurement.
{"formula": "Cu2MgF8", "space_group": "P2_1/c", "property": "large polarons", "method": {"name": "r²SCAN, by Fröhlich's model and Feynman's solution of it, from the band masses, the Born charges and the vibrations at Γ", "program": "dft", "known_error": "In our tests on six simple semiconductors and halides, the electrons' coupling lay within 20% of the value that follows from measurements in five (listed by Devreese, arXiv:cond-mat/0004497) and was half of it in CuCl (whose measured phonon we took from memory), and holes, edges of d or f bands and compounds of Pb, Bi or Po weren't tested."}, "notes": ["Masses are in electron masses, at the polar phonons' energy from each band edge, and α is the Fröhlich coupling. The model leaves out short-range forces, which can trap a carrier whatever its α.", "Here k is in the reciprocal vectors of the cell that is given.", "The remaining notes are on the crystal's structure and ground state.", "In our tests on oxides and fluorides of Cu or Ag that is beyond divalent, the gap in r²SCAN was typically 45 to 65% narrower than HSE06's, which may itself be too wide."], "caution": "Some of these results are doubtful; see the notes after them.", "structure": {"cell": {"a": 5.276, "b": 4.951, "c": 10.578, "beta": 108.86}, "sites": [["Cu", "4e", 0.3718, 0.2399, 0.3153], ["Mg", "2a", 0, 0, 0], ["F", "4e", 0.0861, 0.1994, 0.1735], ["F", "4e", 0.1711, 0.2234, 0.4199], ["F", "4e", 0.3404, 0.7127, 0.5447], ["F", "4e", 0.4288, 0.7468, 0.288]], "relaxed_in": "r²SCAN", "starting_structure": "a guess, made by putting other elements into another crystal's structure, and relaxing or resizing it with learned potentials"}, "values": {"electron_frohlich_coupling": 4.93, "electron_polaron_binding_meV": 229, "electron_polaron_mass_m_e": null, "hole_frohlich_coupling": null, "hole_polaron_binding_meV": null, "hole_polaron_mass_m_e": null, "mean_longitudinal_polar_phonon_meV": 45}, "ground_state": {"method": "r²SCAN", "program": "dft", "energy_above_hull_meV_per_atom": 103, "magnetic_order": "none"}, "notes_on_the_results": {"notes": ["ε∞ is 2.81 and ε₀ is 5.09, and 1/ε∞ − 1/ε₀, as a mean over directions, is 0.163. The longitudinal polar modes that screen most lie between 18 and 88 meV. One mean stands for them only roughly.", "Electrons, at the zone-boundary point k = (0.5, 0, 0): the conductivity mass is 1.8, and α uses ⟨√m⟩² = 2.3. Summed over the polar modes, α is 4.93, and with a mean phonon of 43 meV the length √(ħ/2mω) is 6.2 Å. The polaron is bound by 229 meV, and its mass is 12. With the band's anisotropy, the coupling is taken to add to the polaron's mass as α = 5.89 would in a round band. By direction and band, the masses run from about 0.96 to 11 or more, so one mass stands for them only roughly. The polaron's mass counts as no value, since at so strong a coupling it rises steeply with any error in α, and the carrier may trap itself.", "Holes, at a point near k = (0.5, 0.45, 0): their bands are flat in some direction, so they have no mass, and the model doesn't apply.", "With so narrow a calculated gap, ε∞ and a light band's mass can be far off, and the polarons' values with them.", "The remaining notes are on the crystal's structure and ground state.", "Learned potentials relaxed some other structures of this formula and put them higher, and DFT didn't calculate them, so one may still be lower."]}, "run_times": {"this_property": ["r²SCAN DFPT Γ-point phonons, permittivity and Born charges with their ground state (22 atoms, 100 k-points, further k-points of its own for the field's response): 3.5 min on 16 vCPUs (Intel Xeon).", "r²SCAN single point with band energies, 4 runs (22 atoms, 40 k-points): from 8 s (bands at 34 k-points) to 17 s (bands at 197 k-points) on 16 vCPUs (Intel Xeon), summing to 52 s.", "r²SCAN single point with band energies (22 atoms, 40 k-points, bands at 1 k-point): 12 s on 4 vCPUs (Intel Xeon).", "Together these used 71 vCPU-minutes."]}}